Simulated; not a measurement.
{"formula": "Sc4W2Si3C3", "space_group": "C2/c", "property": "electric field gradients and quadrupole couplings", "method": {"name": "r²SCAN", "program": "dft", "known_error": "In our tests on 74 crystals, 83 quadrupole couplings of various elements lay typically 10% from the measured ones, and within 25% four times in five, though small ones can be far off."}, "notes": ["The gradients are for atoms at rest. Vzz is the tensor's principal value of largest size. A coupling is the size of eQVzz/h, for the isotope's tabulated quadrupole moment Q (Stone, IAEA, INDC(NDS)-0833, 2021). A site's number counts its element's sites in the structure's order.", "Spin–orbit coupling is left out, which can move the gradients at and beside W. In our tests it moved some heavy elements' by next to nothing, and Bi's in Bi₂Se₃ by over half.", "We haven't compared a gradient at W with measurement, so the known error doesn't cover it."], "values": {"sites": {"Sc1": {"Vzz_1e21_V_per_m2": 1.15, "asymmetry": 0.29, "Vzz_axis": "at 75° to its shortest bond (to C)", "isotope": "45Sc", "quadrupole_coupling_size_MHz": 6.14, "highest_NQR_line_MHz": 1.3}, "Sc2": {"Vzz_1e21_V_per_m2": 0.72, "asymmetry": 0.49, "Vzz_axis": "at 22° to its shortest bond (to C)", "isotope": "45Sc", "quadrupole_coupling_size_MHz": 3.85, "highest_NQR_line_MHz": 0.804}, "W": {"Vzz_1e21_V_per_m2": 4.29, "asymmetry": 0.3}, "Si1": {"Vzz_1e21_V_per_m2": -5.74, "asymmetry": 0.49}, "Si2": {"Vzz_1e21_V_per_m2": -6.05, "asymmetry": 0.33}, "C1": {"Vzz_1e21_V_per_m2": -1.19, "asymmetry": 0.51}, "C2": {"Vzz_1e21_V_per_m2": -0.63, "asymmetry": 0.67}}}, "structure": {"cell": {"a": 9.616, "b": 5.591, "c": 13.405, "beta": 103.9}, "sites": [["Sc", "8f", 0.1158, 0.0754, 0.1], ["Sc", "8f", 0.2127, 0.0897, 0.3996], ["W", "8f", 0.0625, 0.4115, 0.9196], ["Si", "4e", 0, 0.8413, 0.25], ["Si", "8f", 0.1307, 0.4572, 0.2488], ["C", "4c", 0.25, 0.25, 0], ["C", "8f", 0.0794, 0.2613, 0.4997]], "relaxed_in": "r²SCAN", "starting_structure": "a calculated one from the Open Quantum Materials Database"}, "ground_state": {"method": "r²SCAN", "program": "dft", "energy_above_hull_meV_per_atom": 0, "magnetic_order": "none"}, "notes_on_the_results": {"notes": ["At W, Si1, Si2, C1 and C2, a coarser mesh of k-points may change the gradient by up to a quarter, or by 0.04 × 10²¹ V/m² where it is small."]}, "run_times": {"this_property": ["r²SCAN single point with electric field gradients, 2 runs (24 atoms): 21 s (240 k-points) and 37 s (576 k-points) on 16 vCPUs (AMD EPYC)."]}}